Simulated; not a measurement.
{"property": "binding of a point defect to a dislocation", "host": "Si", "host_structure": "diamond-cubic", "dislocation": "perfect 60° dislocation", "burgers_vector": "1/2⟨110⟩, 3.85 Å long", "line": "⟨110⟩", "glide_plane": "{111}", "form": "glide set, with a 5/7 ring and its core atoms paired along the line (rings as seen along the line)", "defect": "Ta in place of Si", "series": ["Substitutes for Si, and its vacancy, at the perfect 60° dislocation (glide set) in Si, by defect", "Ta in place of Si at the dislocations of Si, by dislocation", "Substitutional Ta at the perfect 60° dislocation (glide set) in diamond-cubic elements, by host"], "definition": "The defect's energy in the perfect crystal less that at its best place found at the core, each over the same cell without it, so that a positive value means attraction. The defect is defined by the atoms added and removed, and may take any shape. The main value has the Fermi level at the middle of each method's own gap, and on each side the charge that HSE06 makes stable there, among those found. The cores' own bands keep their filling.", "cell": "A periodic cell of 576 atoms, 15.4 Å long along the line, has two straight dislocations of opposite sign. Each lies 18 Å from the nearest other, and the cell was strained to cancel its mean stress, except along the line. They were begun undissociated, and the cell is too small for widely split partials. One dislocation takes the defect.", "method": "Plane-wave PAW DFT in our DFT code, at 0 K, with no vibrations or spin–orbit coupling. Every run has a cutoff of 330 eV (the middle of its fade, and below the program's default for many elements) and Gaussian smearing of 0.01 eV. r²SCAN relaxed the structures, at its own lattice. The values in HSE06 and a dielectric-dependent r²SCAN hybrid (8.5% exact exchange, which is 1/ε∞ in r²SCAN) are single points on those. Each supercell's energy follows our DFT code's search for lower electronic states, magnetic ones included. The reference is a perfect supercell of 576 atoms with the same length along the line. Forces are under 0.02 eV/Å, at the k-point (¼, ¼, ¼). Charged cells have Kumagai and Oba's correction, with r²SCAN's static permittivity (a mean of 11.7), and the two cells are aligned by the potential at the atoms farthest from the cores. A charge counts only where our own test finds its carriers bound to the defect, and not spread through the cell or along a core. A carrier that only a hybrid's own relaxation would trap is missed.", "search": "At the core the learned potential PET-MAD made 79 relaxations, from unlike sites and from random leaps. At each charge of the main search another learned potential relaxed 59 starts. DFT relaxed 11 structures: the lowest of those and some sites picked for their strain or bonding, and at other charges its own lowest and some with a bond opened. The perfect crystal was searched likewise, with 9 in DFT.", "known_errors": "This kind of calculation missed its small check against measurements. In Si, r²SCAN binds neutral O 44% and neutral B 90% more strongly than measured, and neutral Au 53% more weakly, though measurements average over sites. A weaker check of sites, mostly against images of nitride alloys, passed with 9 of 10: in eight cases in GaN, AlN and diamond (four from one experiment) r²SCAN puts the solute on the observed side of the core, as its size alone would, and in GaN it picks the dislocation that gathers more Al, but not the one that gathers more Mg. Binding energies in other hosts, and the charge levels, are unchecked. In 15 repeats, a cell with 1.8 times the atoms changed r²SCAN's binding by 0.025 eV (3%) on average, and by up to 0.08 eV (20%) for a charged dopant in GaAs. In 5, a longer line changed it by 0.016 eV (1%) on average. In 29 random cases, two searches from different seeds, one twice as wide and neither with exchanges of atoms, gave main values within 0.05 eV in 25. For a vacancy and an interstitial in SiC they differed by 0.6 and 0.7 eV (19 and 66%). In 6 cases the energy at some charge differed by over 0.1 eV, so the other charges and the levels are less sure. On 67 bindings in 14 semiconductors, r²SCAN in VASP differed by 0.024 eV (2%) on average, and at most by 0.18 eV (43%), for Cu in InP. That leaves out five in which VASP ended in another spin state, and those in which it gave no value. In 58 tests of r²SCAN, PBEsol and RPBE on small cells, these settings gave forces within 0.5% of those at 600 eV with the default cores.", "doubts": ["Some of these results are doubtful; see the notes after them."], "charge": {"at_the_core": 1, "in_the_perfect_crystal": 0}, "binding_energy_eV": {"r²SCAN": 1.77, "HSE06": 1.84, "dielectric-dependent r²SCAN hybrid": 1.75}, "agreement": "All find attraction. They span 0.09 eV, or 5% of their mean size.", "by_charge": {"+1": {"r²SCAN at the core": "8 Si at 2.49–3.10 Å, 0.0 μB", "r²SCAN in the perfect crystal": "4 Si at 2.45–2.74 Å, 0.0 μB", "binding_eV": {"r²SCAN": 2.0, "HSE06": 2.05}}, "0": {"r²SCAN at the core": "8 Si at 2.49–3.08 Å, 1.0 μB", "r²SCAN in the perfect crystal": "4 Si at 2.50 Å, 1.0 μB", "binding_eV": {"r²SCAN": 1.75, "HSE06": 1.72}}, "−1": {"r²SCAN at the core": "leaves electrons in a band", "r²SCAN in the perfect crystal": "4 Si at 2.49 Å, 2.0 μB"}}, "charge_levels": {"about": "Transitions between the charges that count, in eV above the perfect crystal's valence edge, so with no shallow, hydrogen-like ones. HSE06 has only the charges that r²SCAN makes stable in or near its gap, at the core or in the crystal. The core's are given only within the window in which the clean core stays neutral, as judged by the clean array's bands and by opening a bond to trap two carriers.", "r²SCAN": {"crystal's_gap": 0.77, "in_the_perfect_crystal": {"+1/0": 0.15, "0/−1": 0.51}, "window": [0.21, 0.34], "at_the_core": "none found", "binding_eV_with_the_Fermi_level_at_the_window's_ends": [1.94, 1.81]}, "HSE06": {"crystal's_gap": 1.15, "in_the_perfect_crystal": {"+1/0": 0.36, "0/−1": 0.81}, "window": [0.23, 0.73], "at_the_core": {"+1/0": 0.69}, "binding_eV_with_the_Fermi_level_at_the_window's_ends": [2.05, 1.72]}}, "by_place": {"about": "r²SCAN's binding at each unlike place that it relaxed, with the charge 0 there and in the perfect crystal.", "columns": ["x from the core's middle (Å)", "y", "the clean site's volume (% over the crystal's)", "nearest atoms", "binding (eV)"], "rows": [[-1.3, 1.0, 2.6, "8 Si at 2.49–3.08 Å", 1.75], [-0.9, -1.1, 2.6, "7 Si at 2.52–2.90 Å", 1.48], [-0.1, -0.6, 1.1, "7 Si at 2.49–2.94 Å", 1.33], [-1.1, 3.4, -9.1, "7 Si at 2.50–2.98 Å", 0.94], [-0.5, -3.7, 15.1, "4 Si at 2.52–2.63 Å", 0.92], [-9.8, 8.7, 0.2, "4 Si at 2.50–2.52 Å", 0.08, "between the dislocations"]]}, "structures_in_r²SCAN": {"about": "Of the main states. Atoms are given in Å from the guest, with z along the line, and at the core y normal to {111}. The crystal's nearest neighbours are 2.36 Å apart. A Löwdin charge depends on its basis, and suits only a comparison of the two places.", "clean_core": {"period_ang": 7.7, "in_7.70_ang_of_line": {"rings_of_3_4_5_or_7_atoms": {"5": 5, "7": 6}, "atoms_without_their_four_usual_neighbours": {}}, "shortest_and_longest_bonds_ang": {"Si–Si": [2.28, 2.54]}, "least_and_greatest_bond_angle_deg": [91, 138]}, "at_the_core": {"ang_from_the_core's_middle": 1.6, "side": "the extra half-plane's (compressed)", "clean_site's_Voronoi_volume_percent_over_the_crystal's": 2.6, "clean_site's_neighbours": {"Si": 4}, "electron's_potential_energy_at_the_clean_site_over_the_far_atoms'_eV": 0.08, "nearest_atoms": "8 Si at 2.49–3.10 Å", "ang_off_its_site": 1.07, "host_atoms_that_moved_over_0.3_bonds": 0, "Lowdin_charge_e": 0.37, "moment_added_to_the_cell_muB": 0.0, "charge_correction_eV": 0.07, "atoms": ["Ta 0.00 0.00 0.00", "Si -1.03 -1.68 -1.52", "Si 0.43 1.50 -1.95", "Si 0.91 -0.56 2.26", "Si -0.70 2.47 0.12", "Si -2.34 -0.97 0.51", "Si 2.54 -0.66 -0.54", "Si 0.35 1.76 2.10", "Si -2.76 1.41 0.23", "Si -1.09 -1.70 2.50", "Si 3.40 1.53 -0.33", "Si 2.47 2.49 1.63", "Si 2.51 2.40 -2.26", "Si -0.55 -4.00 -1.14", "Si -2.32 -0.90 -3.38"]}, "in_the_perfect_crystal": {"nearest_atoms": "4 Si at 2.50 Å", "ang_off_its_site": 0.0, "host_atoms_that_moved_over_0.3_bonds": 0, "Lowdin_charge_e": 0.65, "moment_added_to_the_cell_muB": 1.0, "guest's_Hirshfeld_moment_muB": 0.65, "relaxation_volume_from_the_cell's_pressure_ang3": 9.9, "atoms": ["Ta 0.00 0.00 0.00", "Si 1.19 -0.85 -2.03", "Si 1.20 -0.84 2.03", "Si -0.01 2.50 0.01", "Si -2.36 -0.82 0.00", "Si -0.01 0.00 -3.87", "Si -0.01 0.01 3.87", "Si 2.25 3.15 0.00", "Si -2.22 -3.17 0.00", "Si -1.13 3.18 -1.95", "Si -3.38 0.01 1.95", "Si 3.38 -0.01 -1.94", "Si 1.13 -3.19 1.94", "Si -3.38 0.01 -1.95", "Si -1.13 3.19 1.95", "Si 3.39 -0.01 1.95", "Si 1.14 -3.19 -1.95"]}}, "notes_on_the_results": {"doubts": ["In r²SCAN the clean cell would itself take up charge at that Fermi level, so the neutral line isn't the true reference there."]}, "run_times": ["r²SCAN relaxation of the host alone in the dipole's cell, with a search for lower electronic states, in our DFT code (576 atoms): 521 s on 32 vCPUs (Intel Xeon).", "a search of a defect's sites and shapes, with the learned potential PET-MAD, 2 runs (576 atoms): 411 to 505 s each on 16 vCPUs (AMD EPYC).", "r²SCAN relaxation of the defect in the dipole's cell, with a search for lower electronic states, in our DFT code, 11 runs (576 atoms): 45 to 126 s each on one H100.", "relaxations with a learned potential, and not DFT, 6 runs (576 atoms): 6 to 13 s each on one shared H100.", "HSE06 single point of the defect in the dipole's cell, with a search for lower electronic states, in our DFT code, 2 runs (576 atoms): 57 to 70 s each on one H100.", "HSE06 single point of the host alone in the dipole's cell, with a search for lower electronic states, in our DFT code (576 atoms): 46 s on one H200.", "r²SCAN relaxation of carriers that the clean core traps, in the dipole's cell, with a search for lower electronic states, in our DFT code, 2 runs (576 atoms): 480 to 506 s each on 32 vCPUs (AMD EPYC).", "dielectric-dependent r²SCAN hybrid single point of the defect in the dipole's cell, with a search for lower electronic states, in our DFT code (576 atoms): 75 s on one H100.", "dielectric-dependent r²SCAN hybrid single point of the host alone in the dipole's cell, with a search for lower electronic states, in our DFT code (576 atoms): 60 s on one H200.", "r²SCAN relaxation of the host alone in the perfect supercell, with a search for lower electronic states, in our DFT code (576 atoms): 321 s on 32 vCPUs (AMD EPYC).", "r²SCAN relaxation of the defect in the perfect supercell, with a search for lower electronic states, in our DFT code, 9 runs (576 atoms): 44 to 143 s each on one H100.", "HSE06 single point of the defect in the perfect supercell, with a search for lower electronic states, in our DFT code, 3 runs (576 atoms): 58 to 212 s each on one H100.", "HSE06 single point of the host alone in the perfect supercell, with a search for lower electronic states, in our DFT code (576 atoms): 47 s on one H100.", "dielectric-dependent r²SCAN hybrid single point of the defect in the perfect supercell, with a search for lower electronic states, in our DFT code (576 atoms): 251 s on one H100.", "dielectric-dependent r²SCAN hybrid single point of the host alone in the perfect supercell, with a search for lower electronic states, in our DFT code (576 atoms): 56 s on one H200."]}